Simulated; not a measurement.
{"formula": "W3NiB3", "space_group": "Cmcm", "property": "plasma frequency and Fermi velocity", "method": {"name": "r²SCAN", "program": "The DFT code and BoltzTraP2 26.3.1", "known_error": "In our tests on 28 metals, its plasma frequencies missed the measured ones by 13% in the median and were mostly too high, most of all in the magnets Fe and FeSn, at 1.7 and 2.6 times the measured."}, "notes": ["BoltzTraP2 interpolated the bands from 620 irreducible k-points. The sums over the Fermi surface are at 300 K, without spin–orbit coupling. The plasma frequency is Drude's, unscreened. All electrons are taken to have one mean free path λ, which isn't calculated. Correlations that make electrons heavier are left out."], "values": {"plasma_frequency_eV": 4.2, "rms_fermi_velocity_1e5_m_per_s": 4.98, "resistivity_times_mean_free_path_1e-16_ohm_m2": 14.9, "lowest_plasma_frequency_eV": 3.86, "highest_plasma_frequency_eV": 4.39, "resistivity_times_mean_free_path_along_best_axis_1e-16_ohm_m2": 13.4, "resistivity_times_mean_free_path_along_worst_axis_1e-16_ohm_m2": 16.1}, "structure": {"cell": {"a": 3.19, "b": 8.399, "c": 10.73}, "sites": [["W", "4c", 0, 0.0019, 0.25], ["W", "8f", 0, 0.2881, 0.1082], ["Ni", "4a", 0, 0, 0], ["B", "4c", 0, 0.7086, 0.25], ["B", "8f", 0, 0.4122, 0.6037]], "relaxed_in": "r²SCAN", "starting_structure": "a calculated one from the Materials Project"}, "ground_state": {"method": "r²SCAN", "program": "dft", "energy_above_hull_meV_per_atom": 0, "magnetic_order": "none"}, "notes_on_the_results": {"notes": ["The plasma frequency is 4.39 eV along b, 4.34 along c and 3.86 along a, with a root mean square of 4.20.", "The resistivity times λ is 13.4 × 10⁻¹⁶ Ω m² along b, 15.4 along c and 16.1 along a, with a harmonic mean of 14.9."]}, "run_times": {"this_property": ["r²SCAN single point with band energies, 5 runs (14 atoms, 324 k-points): from 9 s (bands at 96 k-points) to 19 s (bands at 320 k-points) on 16 vCPUs, summing to 66 s.", "BoltzTraP2, band interpolation and Boltzmann transport, 3 runs (14 atoms): from 5 s (8 bands, 96 irreducible k-points) to 6 s (10 bands, 620 irreducible k-points) on 4 vCPUs (Intel Xeon), summing to 16 s.", "Together these used 19 vCPU-minutes."]}}